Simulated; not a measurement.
{"material": "amorphous Sb₅₈Se₂₉Te₁₃", "family": "selector and phase-change alloys", "design": {"base": "Sb", "second": "Se", "second_percent": 29, "third": "Te", "third_percent": 13, "fourth": null, "fourth_percent": 0}, "nominal_atomic_percent": {"Sb": 58.0, "Se": 29.0, "Te": 13.0}, "method": "One cell of this glass, which learned potentials quenched from the melt and DFT then relaxed. One cell's values scatter about the glass's. The melts were cooled under a load, which was chosen to bring six trial glasses near their measured densities. So fast a quench leaves more disorder than a real glass has, and the composition may really crystallise or unmix. VASP then calculated the cells in r²SCAN+rVV10 at one k-point, without spin. A cell counts as relaxed if no force is over 0.15 eV/Å. A learned potential proposes how the ions follow a strain or a field, and directions in which it slides are pinned. That can leave one cell's modulus a fifth too high. The moduli are Voigt's averages, an upper bound. Neighbours are counted within 0.4 Å of the sum of their covalent radii but not across four-membered rings, and their means are over the atoms. The mean bond length averages each kind of bond's median. The formation energy is from the elements' crystals and molecules, whose runs had their own cutoff and k-meshes, with no correction. The electrons' responses are plain r²SCAN's. The spectrum is of independent electrons on a finer mesh, with the empty bands raised by HSE06's shift. Tauc's line is fitted where α is 100,000 to 400,000 per cm. The index is at 1550 nm, from that spectrum alone. The index leaves out the defects' absorption, below the Tauc gap or under 0.25 eV in r²SCAN. A nearly gapless cell's index can be a fifth from the others'.", "check_against_measurements": {"summary": "Against measurements on chalcogenide films and glasses, this method's mean error, and its root-mean-square error in a change, were: density 3% low and 4% (32 cases, and 1 with no value); Young's modulus 14% low and 20% (32 cases); index 7% high and 11% (18 cases); dielectric constant κ 4% high and 24% (8 cases, and 2 with no value); Tauc gap 22% low and 29% (27 cases). Over amorphous materials of all sorts, they were 1% high and 2% for 50 bond lengths, and 1% high and 13% for 53 coordination numbers. Between like materials the Tauc gap did no better than predicting no change. There were too few cases to judge dielectric constant κ. No formation energy or thermal conductivity was compared.", "properties": {"density": {"bar": "met", "least_change_taken_as_resolved": "10%"}, "Young's modulus": {"bar": "missed, with an error in a change of 20%, against a bar of 13% and 44% for predicting no change", "least_change_taken_as_resolved": "22%"}, "refractive index": {"bar": "missed, with an error in a change of 11%, against a bar of 3.5% and 22% for predicting no change", "least_change_taken_as_resolved": "13%"}, "mean bond length": {"bar": "missed, with an error in a change of 2.7% among films, against a bar of 2% and 22% for predicting no change", "least_change_taken_as_resolved": "4%"}, "mean coordination number": {"bar": "missed, with an error in a change of 13% (15% among films), against a bar of 10% and 69% for predicting no change", "least_change_taken_as_resolved": "17%"}}, "failed": {"Tauc gap, between like materials": "an error in a change of 29%, against a bar of 9% and 24% for predicting no change"}}, "atoms_in_the_cell": {"Sb": 58, "Se": 29, "Te": 13}, "density_g_per_cm3": 5.599, "youngs_modulus_gpa": 20.489, "mean_coordination": 2.74, "mean_bond_length_angstrom": 2.783, "formation_energy_ev_per_atom": -0.037, "static_dielectric_constant": 29.574, "refractive_index": 4.481, "tauc_gap_ev": 0.727, "bulk_modulus_gpa": 16.855, "shear_modulus_gpa": 7.896, "electronic_dielectric_constant": 15.785, "hse06_gap_between_levels_at_gamma_ev": 0.951, "failures": [], "structure_from_the_learned_potential": {"cubic_cell_side_angstrom": 14.602, "positions_angstrom": {"Sb": [[7.442, 3.683, 2.247], [2.71, 2.118, 7.928], [7.18, 7.432, 2.82], [5.58, 8.769, 8.639], [6.285, 10.512, 6.421], [9.366, 0.979, 9.813], [4.759, 11.008, 12.671], [11.404, 13.534, 10.288], [6.013, 14.434, 0.028], [8.692, 8.722, 13.521], [3.741, 13.726, 12.902], [11.233, 7.812, 2.62], [10.056, 6.166, 13.538], [14.089, 1.751, 9.583], [11.671, 11.367, 0.769], [8.833, 6.645, 9.142], [14.269, 13.254, 2.064], [9.504, 3.397, 11.452], [1.039, 8.605, 8.955], [1.561, 11.509, 3.461], [4.412, 14.342, 8.21], [9.871, 4.926, 5.119], [9.379, 9.727, 1.499], [13.14, 2.502, 6.29], [10.794, 1.203, 2.735], [10.836, 9.619, 11.707], [7.213, 12.592, 8.287], [10.492, 8.628, 7.729], [1.804, 0.592, 2.17], [14.031, 13.761, 7.95], [5.915, 7.694, 0.214], [2.175, 9.494, 11.444], [1.799, 12.882, 9.194], [12.242, 3.401, 12.498], [7.547, 13.682, 11.036], [0.069, 3.532, 0.457], [4.814, 4.604, 7.906], [12.55, 6.946, 0.207], [9.963, 11.459, 4.505], [0.899, 0.786, 6.052], [14.579, 6.91, 3.048], [6.787, 5.977, 11.797], [8.581, 14.563, 6.713], [2.706, 5.824, 3.08], [9.817, 11.473, 8.826], [8.638, 9.102, 5.58], [0.491, 9.424, 1.738], [2.796, 5.592, 11.327], [10.109, 0.442, 13.753], [2.407, 10.664, 7.441], [0.365, 7.705, 5.798], [3.291, 8.095, 1.472], [12.736, 5.834, 8.389], [3.753, 2.915, 13.871], [0.254, 11.648, 11.428], [4.764, 12.896, 2.133], [5.241, 0.929, 4.764], [13.02, 9.539, 13.594]], "Se": [[1.862, 1.599, 10.483], [0.532, 2.831, 2.881], [12.251, 1.28, 0.575], [11.956, 7.214, 6.045], [9.116, 14.108, 1.334], [7.736, 8.988, 10.062], [3.897, 13.502, 5.709], [2.763, 6.091, 8.75], [4.741, 11.138, 10.064], [4.765, 1.987, 1.416], [6.374, 1.495, 7.106], [9.204, 5.669, 1.955], [10.986, 6.897, 11.122], [2.336, 4.94, 0.138], [5.34, 0.396, 11.044], [12.688, 10.077, 2.929], [6.087, 10.747, 1.541], [8.393, 2.795, 4.58], [13.739, 4.414, 10.673], [13.049, 0.948, 11.854], [11.02, 12.446, 6.722], [8.521, 2.562, 13.702], [5.812, 5.284, 3.515], [14.597, 4.508, 7.084], [1.385, 1.345, 14.22], [2.599, 12.485, 0.723], [4.599, 7.446, 11.737], [6.034, 5.091, 14.209], [10.791, 12.367, 12.55]], "Te": [[12.256, 3.874, 3.901], [13.291, 10.255, 9.526], [4.742, 9.358, 3.577], [6.812, 6.509, 6.947], [3.257, 7.39, 5.533], [7.352, 11.839, 13.534], [5.89, 3.729, 10.387], [0.643, 7.252, 12.255], [12.575, 14.098, 4.171], [7.73, 13.177, 4.32], [0.056, 10.655, 5.813], [10.468, 4.109, 7.9], [3.421, 2.974, 4.982]]}}, "structure_relaxed_by_dft": {"cubic_cell_side_angstrom": 14.836, "positions_angstrom": {"Sb": [[7.299, 3.805, 1.65], [2.775, 2.271, 7.868], [7.233, 7.458, 2.608], [5.924, 8.973, 8.292], [6.745, 10.835, 6.216], [9.218, 0.587, 10.009], [4.673, 11.385, 13.295], [11.484, 13.705, 10.46], [6.039, 14.676, 0.501], [8.85, 8.881, 13.517], [4.055, 14.284, 13.258], [11.257, 7.663, 2.31], [10.417, 6.463, 13.184], [0.005, 1.58, 9.701], [11.812, 11.407, 0.992], [9.243, 7.239, 9.104], [14.56, 13.207, 2.2], [9.577, 3.246, 11.035], [0.824, 8.805, 9.242], [1.64, 11.42, 3.456], [4.609, 0.091, 8.415], [10.466, 5.338, 5.409], [9.458, 9.707, 1.356], [13.334, 2.464, 6.685], [10.208, 1.103, 3.189], [10.961, 10.191, 11.952], [7.404, 12.828, 8.166], [10.954, 9.118, 7.594], [1.829, 0.44, 2.32], [14.537, 13.897, 8.159], [5.745, 8.043, 0.126], [2.449, 9.742, 11.438], [2.218, 12.959, 9.074], [12.262, 3.301, 12.283], [7.452, 13.003, 11.395], [14.613, 3.185, 0.564], [4.339, 4.702, 8.432], [12.742, 7.156, 14.727], [10.447, 11.963, 4.631], [0.512, 0.564, 5.79], [14.817, 6.768, 3.132], [6.826, 5.836, 11.988], [8.956, 0.138, 7.017], [2.706, 5.655, 3.035], [9.892, 11.617, 8.89], [9.129, 9.485, 5.41], [0.463, 9.333, 1.834], [3.125, 5.89, 11.919], [10.495, 1.21, 14.216], [2.431, 10.493, 7.504], [0.447, 7.514, 5.875], [3.295, 8.129, 1.672], [13.173, 5.918, 8.597], [3.407, 2.678, 14.16], [0.764, 12.099, 11.493], [4.651, 13.001, 2.445], [5.572, 0.912, 4.894], [13.166, 9.854, 13.801]], "Se": [[2.233, 1.243, 10.863], [0.395, 2.548, 2.997], [11.279, 2.751, 1.29], [12.166, 7.243, 5.914], [9.411, 14.489, 1.128], [7.804, 9.248, 10.127], [4.231, 13.792, 6.087], [2.227, 5.94, 9.461], [5.323, 11.505, 10.785], [4.533, 2.113, 1.561], [6.661, 1.679, 7.167], [8.974, 5.909, 1.288], [11.451, 7.528, 10.984], [1.868, 4.739, 0.154], [5.997, 0.271, 11.697], [12.779, 9.901, 2.968], [5.988, 10.803, 2.143], [8.232, 2.735, 3.866], [13.905, 4.643, 10.86], [13.245, 0.905, 11.741], [11.23, 12.924, 7.003], [8.497, 2.692, 13.36], [5.933, 5.277, 3.322], [0.007, 4.557, 7.016], [1.238, 1.043, 14.583], [2.672, 12.371, 0.878], [5.048, 7.575, 11.309], [5.556, 5.471, 14.297], [10.692, 12.883, 12.806]], "Te": [[12.333, 3.531, 4.262], [13.682, 10.81, 9.882], [4.653, 9.258, 3.899], [7.08, 6.777, 6.985], [3.255, 6.985, 5.646], [7.286, 12.127, 14.224], [5.59, 3.604, 10.757], [1.326, 7.775, 13.083], [13.117, 14.181, 4.376], [8.194, 13.604, 4.206], [0.103, 10.472, 5.843], [10.788, 4.414, 8.091], [3.556, 2.868, 5.145]]}}, "run_times": ["melt and quench on a learned NEP in LAMMPS, and an anneal on PET-MAD-S 1.6, 6 runs (100 atoms): 658 to 1,168 s each on 4 vCPUs (AMD EPYC, Intel Xeon).", "r²SCAN+rVV10 relaxation in VASP, 6 runs (100 atoms): 590 to 2,061 s each on 16 vCPUs (AMD EPYC, Intel Xeon).", "r²SCAN response to a field in VASP, with no result: 78 s on 16 vCPUs (Intel Xeon).", "r²SCAN+rVV10 elastic constants in VASP, 6 runs (100 atoms): 988 to 1,700 s each on 16 vCPUs (AMD EPYC, Intel Xeon).", "HSE06 levels in VASP, 4 runs (100 atoms): 143 to 325 s each on 16 vCPUs (AMD EPYC, Intel Xeon).", "r²SCAN optical spectrum in VASP, 4 runs (100 atoms): 562 to 771 s each on 16 vCPUs (AMD EPYC, Intel Xeon).", "r²SCAN response to a field in VASP, 3 runs (100 atoms): 2,690 to 4,332 s each on 16 vCPUs (AMD EPYC, Intel Xeon).", "r²SCAN+rVV10 force constants in VASP, 3 runs (100 atoms): 600 to 762 s each on 16 vCPUs (AMD EPYC, Intel Xeon)."]}